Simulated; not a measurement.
{"series": "Wurtzites with 4 Y on cation sites, in a cell of 48 formula units, as a film at +1% strain", "what_changes": "the host", "about": "These values are gathered from the members' own records, and the series may have further members that aren't given here. A pair of members is compared in the methods that have both. The methods disagree on it if two put it in opposite orders, each by more than any stated margin, and it's otherwise too close to tell if one is within that margin. Signs are counted likewise. A percentage is null where the mean size is within the margin. Agreement between methods doesn't show that they're right.", "quantities": [{"quantity": "the wurtzite phase's gap, in eV", "methods_and_checks": ["DFT, from structures that the learned potential PET-MAD proposed. Each semilocal functional has its own relaxations, and any other method is a single point on those of r²SCAN+rVV10. A film is a bulk cell, strained from its own composition's stress-free wurtzite phase. The gap counts a defect's level. The nearest checks against measurements follow. The HSE06 gap, against AlScN, AlBN, AlYN and ZnMgO films: 12% off on 13 values (mark 10%); the changes are 39% off; 7 of 8 go the right way. This missed our marks."], "members": [{"member": "AlN", "r²SCAN+rVV10": 4.11, "r²SCAN": 4.13, "PBEsol": 3.43, "LDA": 3.67, "HSE06": 4.88}, {"member": "GaN", "r²SCAN+rVV10": 2.2, "r²SCAN": 2.2, "PBEsol": 1.76, "LDA": 1.98, "HSE06": 3.06}, {"member": "Al0.75Sc0.25N", "r²SCAN+rVV10": 3.52, "r²SCAN": 3.56, "PBEsol": 3.02, "LDA": 2.98, "HSE06": 4.36}, {"member": "Al0.67Sc0.33N", "r²SCAN+rVV10": 3.38, "r²SCAN": 3.44, "PBEsol": 2.86, "LDA": 2.78, "HSE06": 4.19}], "agreement": {"margin": 0.03, "all methods": {"on_each_member's_sign": {"agree": 4, "disagree": 0}, "on_each_pair's_order": {"agree": 6, "disagree": 0}}, "r²SCAN against r²SCAN+rVV10": {"on_each_member's_sign": {"agree": 4, "disagree": 0}, "on_each_pair's_order": {"agree": 6, "disagree": 0}, "mean_difference": 0.03, "mean_absolute_difference_as_percent_of_the_mean_size": 0.9, "mean_absolute_difference_in_changes_between_members_as_percent_of_their_mean_size": 3.4}, "PBEsol against r²SCAN+rVV10": {"on_each_member's_sign": {"agree": 4, "disagree": 0}, "on_each_pair's_order": {"agree": 6, "disagree": 0}, "mean_difference": -0.535, "mean_absolute_difference_as_percent_of_the_mean_size": 16.2, "mean_absolute_difference_in_changes_between_members_as_percent_of_their_mean_size": 12.6}, "LDA against r²SCAN+rVV10": {"on_each_member's_sign": {"agree": 4, "disagree": 0}, "on_each_pair's_order": {"agree": 6, "disagree": 0}, "mean_difference": -0.45, "mean_absolute_difference_as_percent_of_the_mean_size": 13.6, "mean_absolute_difference_in_changes_between_members_as_percent_of_their_mean_size": 21.1}, "HSE06 against r²SCAN+rVV10": {"on_each_member's_sign": {"agree": 4, "disagree": 0}, "on_each_pair's_order": {"agree": 6, "disagree": 0}, "mean_difference": 0.82, "mean_absolute_difference_as_percent_of_the_mean_size": 24.8, "mean_absolute_difference_in_changes_between_members_as_percent_of_their_mean_size": 5.1}}}, {"quantity": "the barrier to uniform reversal by the layered hexagonal structure, in meV per formula unit", "methods_and_checks": ["DFT, from structures that the learned potential PET-MAD proposed. Each semilocal functional has its own relaxations, and any other method is a single point on those of r²SCAN+rVV10. A film is a bulk cell, strained from its own composition's stress-free wurtzite phase. A barrier is its top over the starting state, so it leaves out the larger climb from any lower structure on the way. Barriers have no measured values. The nearest checks against measurements follow, for r²SCAN+rVV10. The steepest slope of a uniform reversal's energy against its polarisation, in stress-free cells, against alloy films' coercive fields: 4.0 times as large on 9 values (mark 50%). This missed our marks. In clamped AlScN it's 6 times. Films switch by nuclei and moving walls. That slope's relative changes, against those of coercive fields: the changes are 39% off; 12 of 14 go the right way. This met our marks."], "members": [{"member": "AlN", "r²SCAN+rVV10": 336.8, "r²SCAN": 342.5, "PBEsol": 296.8, "LDA": 302.0, "HSE06": 331.4}, {"member": "GaN", "r²SCAN+rVV10": 461.3, "r²SCAN": 457.5, "PBEsol": 436.3, "LDA": 457.4, "HSE06": 463.0}, {"member": "Al0.75Sc0.25N", "r²SCAN+rVV10": 214.0, "r²SCAN": 223.3, "PBEsol": 171.8, "LDA": 168.5, "HSE06": 210.6}, {"member": "Al0.67Sc0.33N", "r²SCAN+rVV10": 166.5, "r²SCAN": 177.6, "PBEsol": 126.3, "LDA": 119.7, "HSE06": 164.2}], "agreement": {"margin": 2.0, "all methods": {"on_each_member's_sign": {"agree": 4, "disagree": 0}, "on_each_pair's_order": {"agree": 6, "disagree": 0}}, "r²SCAN against r²SCAN+rVV10": {"on_each_member's_sign": {"agree": 4, "disagree": 0}, "on_each_pair's_order": {"agree": 6, "disagree": 0}, "mean_difference": 5.57, "mean_absolute_difference_as_percent_of_the_mean_size": 2.5, "mean_absolute_difference_in_changes_between_members_as_percent_of_their_mean_size": 4.8}, "PBEsol against r²SCAN+rVV10": {"on_each_member's_sign": {"agree": 4, "disagree": 0}, "on_each_pair's_order": {"agree": 6, "disagree": 0}, "mean_difference": -36.8, "mean_absolute_difference_as_percent_of_the_mean_size": 12.5, "mean_absolute_difference_in_changes_between_members_as_percent_of_their_mean_size": 5.1}, "LDA against r²SCAN+rVV10": {"on_each_member's_sign": {"agree": 4, "disagree": 0}, "on_each_pair's_order": {"agree": 6, "disagree": 0}, "mean_difference": -32.8, "mean_absolute_difference_as_percent_of_the_mean_size": 11.1, "mean_absolute_difference_in_changes_between_members_as_percent_of_their_mean_size": 13.8}, "HSE06 against r²SCAN+rVV10": {"on_each_member's_sign": {"agree": 4, "disagree": 0}, "on_each_pair's_order": {"agree": 6, "disagree": 0}, "mean_difference": -2.35, "mean_absolute_difference_as_percent_of_the_mean_size": 1.1, "mean_absolute_difference_in_changes_between_members_as_percent_of_their_mean_size": 2.2}}}, {"quantity": "the barrier on the lowest free path found, in meV per formula unit", "methods_and_checks": ["DFT, from structures that the learned potential PET-MAD proposed. Each semilocal functional has its own relaxations, and any other method is a single point on those of r²SCAN+rVV10. A film is a bulk cell, strained from its own composition's stress-free wurtzite phase. A barrier is its top over the starting state, so it leaves out the larger climb from any lower structure on the way. On a free path the rows of atoms needn't reverse in step, so its barrier depends on the cell's size. The main method is r²SCAN+rVV10. The other methods have only the saddle that is highest in the main one. Barriers have no measured values. The nearest checks against measurements follow, for r²SCAN+rVV10. The steepest slope of a uniform reversal's energy against its polarisation, in stress-free cells, against alloy films' coercive fields: 4.0 times as large on 9 values (mark 50%). This missed our marks. In clamped AlScN it's 6 times. Films switch by nuclei and moving walls. That slope's relative changes, against those of coercive fields: the changes are 39% off; 12 of 14 go the right way. This met our marks."], "members": [{"member": "AlN", "r²SCAN+rVV10": 68.6, "r²SCAN": 65.5, "PBEsol": 67.2, "LDA": 69.9, "HSE06": 65.7}, {"member": "GaN", "r²SCAN+rVV10": 96.0, "r²SCAN": 90.6, "PBEsol": 90.4, "LDA": 96.5, "HSE06": 88.9}, {"member": "Al0.75Sc0.25N", "r²SCAN+rVV10": 60.4, "r²SCAN": 58.2, "PBEsol": 56.0, "LDA": 58.3, "HSE06": 56.6}, {"member": "Al0.67Sc0.33N", "r²SCAN+rVV10": 53.7, "r²SCAN": 53.5, "PBEsol": 47.9, "LDA": 47.3, "HSE06": 51.7}], "agreement": {"margin": 2.0, "all methods": {"on_each_member's_sign": {"agree": 4, "disagree": 0}, "on_each_pair's_order": {"agree": 6, "disagree": 0}}, "r²SCAN against r²SCAN+rVV10": {"on_each_member's_sign": {"agree": 4, "disagree": 0}, "on_each_pair's_order": {"agree": 6, "disagree": 0}, "mean_difference": -2.72, "mean_absolute_difference_as_percent_of_the_mean_size": 3.9, "mean_absolute_difference_in_changes_between_members_as_percent_of_their_mean_size": 12.2}, "PBEsol against r²SCAN+rVV10": {"on_each_member's_sign": {"agree": 4, "disagree": 0}, "on_each_pair's_order": {"agree": 6, "disagree": 0}, "mean_difference": -4.3, "mean_absolute_difference_as_percent_of_the_mean_size": 6.2, "mean_absolute_difference_in_changes_between_members_as_percent_of_their_mean_size": 10.7}, "LDA against r²SCAN+rVV10": {"on_each_member's_sign": {"agree": 4, "disagree": 0}, "on_each_pair's_order": {"agree": 6, "disagree": 0}, "mean_difference": -1.67, "mean_absolute_difference_as_percent_of_the_mean_size": 3.7, "mean_absolute_difference_in_changes_between_members_as_percent_of_their_mean_size": 19.0}, "HSE06 against r²SCAN+rVV10": {"on_each_member's_sign": {"agree": 4, "disagree": 0}, "on_each_pair's_order": {"agree": 6, "disagree": 0}, "mean_difference": -3.95, "mean_absolute_difference_as_percent_of_the_mean_size": 5.7, "mean_absolute_difference_in_changes_between_members_as_percent_of_their_mean_size": 12.0}}}, {"quantity": "the polarisation that reverses by the layered hexagonal structure, in μC/cm²", "methods_and_checks": ["DFT, from structures that the learned potential PET-MAD proposed. Each semilocal functional has its own relaxations, and any other method is a single point on those of r²SCAN+rVV10. A film is a bulk cell, strained from its own composition's stress-free wurtzite phase. The nearest checks against measurements follow, for r²SCAN+rVV10. The polarisation, against the remanent one of AlScN, AlBN, AlYN, AlGdN, GaScN and ZnMgO films: 7% off on 15 values (mark 10%); the changes are 37% off; 6 of 6 go the right way. This met our marks."], "members": [{"member": "AlN", "r²SCAN+rVV10": 121.8, "r²SCAN": 121.8, "PBEsol": 120.5, "LDA": 122.2}, {"member": "GaN", "r²SCAN+rVV10": 123.0, "r²SCAN": 122.5, "PBEsol": 122.8, "LDA": 125.1}, {"member": "Al0.75Sc0.25N", "r²SCAN+rVV10": 102.3, "r²SCAN": 103.0, "PBEsol": 99.9, "LDA": 100.3}, {"member": "Al0.67Sc0.33N", "r²SCAN+rVV10": 94.1, "r²SCAN": 95.4, "PBEsol": 90.7, "LDA": 89.9}], "agreement": {"margin": 0.3, "all methods": {"on_each_member's_sign": {"agree": 4, "disagree": 0}, "on_each_pair's_order": {"agree": 6, "disagree": 0}}, "r²SCAN against r²SCAN+rVV10": {"on_each_member's_sign": {"agree": 4, "disagree": 0}, "on_each_pair's_order": {"agree": 6, "disagree": 0}, "mean_difference": 0.375, "mean_absolute_difference_as_percent_of_the_mean_size": 0.6, "mean_absolute_difference_in_changes_between_members_as_percent_of_their_mean_size": 5.7}, "PBEsol against r²SCAN+rVV10": {"on_each_member's_sign": {"agree": 4, "disagree": 0}, "on_each_pair's_order": {"agree": 6, "disagree": 0}, "mean_difference": -1.82, "mean_absolute_difference_as_percent_of_the_mean_size": 1.7, "mean_absolute_difference_in_changes_between_members_as_percent_of_their_mean_size": 10.1}, "LDA against r²SCAN+rVV10": {"on_each_member's_sign": {"agree": 4, "disagree": 0}, "on_each_pair's_order": {"agree": 6, "disagree": 0}, "mean_difference": -0.925, "mean_absolute_difference_as_percent_of_the_mean_size": 2.0, "mean_absolute_difference_in_changes_between_members_as_percent_of_their_mean_size": 20.1}}}]}